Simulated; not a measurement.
{"formula": "Ag3AsS4", "space_group": "Pmn2_1", "property": "surface energy and band edges", "of": {"face": "(0 1 0)", "termination": "2 S, with 2 Ag at 0.22 Å beneath it as cut"}, "method": {"name": "r²SCAN on a slab, with HSE06 for the band edges that are marked so", "program": "dft", "known_error": "In our tests on ten faces, ionisation energies were on average 0.4 eV off in HSE06 and 0.8 in r²SCAN, and up to 1.1 and 1.7 too low (MgO), and seven faces' affinities 0.3 and 0.4 eV off on average, and up to 0.9 and 1.2; the surface energy is untested."}, "notes": ["The cut breaks 7.7 Ag–S (2.58 Å) bonds per nm², for the two new faces together.", "The slab is bare and stoichiometric. A learned potential (PET-OMat) chose its cut and starting positions, from which r²SCAN relaxed it, with its middle held. A reconstruction may have been missed.", "The remaining notes are on the crystal's structure and ground state.", "r²SCAN puts Cu's and Ag's filled d levels too high, so such a compound's gap is typically 0.6 to 1.1 eV too narrow, and can close."], "values": {"surface_energy_J_per_m2": 0.18, "ionisation_energy_eV": 5.81, "electron_affinity_eV": 4.96, "ionisation_energy_hse06_eV": 6.24, "electron_affinity_hse06_eV": 4.68, "gap_at_face_eV": 0.85, "tensile_surface_stress_averaged_over_directions_N_per_m": 0.3, "outer_atoms_move_out_from_slab_middle_A": {"S": 0.11}}, "structure": {"cell": {"a": 7.818, "b": 6.987, "c": 6.613}, "sites": [["Ag", "2a", 0, 0.1499, 0], ["Ag", "4b", 0.2326, 0.3091, 0.4593], ["As", "2a", 0, 0.8141, 0.4786], ["S", "2a", 0, 0.1026, 0.6098], ["S", "2a", 0, 0.8133, 0.1478], ["S", "4b", 0.2293, 0.6589, 0.5833]], "relaxed_in": "r²SCAN", "starting_structure": "a measured one from the Crystallography Open Database", "slab": {"atoms": 48, "thickness_A": 21.0, "surface_cell": {"a": 6.61, "b": 7.82, "gamma": 90.0}}}, "ground_state": {"method": "r²SCAN", "program": "dft", "energy_above_hull_meV_per_atom": 0, "magnetic_order": "none"}, "run_times": {"this_property": ["The learned potential PET-OMat, first guess at the structure, which DFT may not use (16 atoms): 8 s on 4 vCPUs (Intel Xeon).", "The learned potential PET-OMat, screening and relaxations of candidate slabs, 3 runs (at most 128 atoms): from 59 s (1 face) to 5.8 min (14 faces) on 16 vCPUs, summing to 7.9 min.", "r²SCAN relaxation in a fixed cell, 5 runs (cell with vacuum): from 2.9 min (48 atoms, 12 k-points, 3 steps) to 22 min (64 atoms, 8 k-points, 9 steps) on 16 vCPUs, summing to 37 min.", "r²SCAN single point, 5 runs (cell with vacuum): from 26 s (32 atoms, 15 k-points) to 3.0 min (64 atoms, 10 k-points) on 16 vCPUs (AMD EPYC), summing to 6.6 min.", "r²SCAN single point, 5 runs: from 37 s (16 atoms, 100 k-points) to 68 s (32 atoms, 6 k-points, cell with vacuum) on 4 vCPUs (AMD EPYC), summing to 4.0 min.", "r²SCAN single point with band energies, 2 runs (48 atoms, cell with vacuum): 3.4 min (15 k-points, bands at 14 k-points) and 3.5 min (20 k-points, bands at 16 k-points) on 16 vCPUs (AMD EPYC).", "r²SCAN single point with band energies (16 atoms, 54 k-points, bands at 1 k-point): 23 s on 4 vCPUs (AMD EPYC).", "HSE06 single point with band energies (16 atoms, 54 k-points, bands at 2 k-points): 4.3 min on 16 vCPUs (AMD EPYC).", "HSE06 single point, 2 runs (32 atoms, cell with vacuum): 8.4 min (9 k-points) and 15 min (6 k-points) on 16 vCPUs (AMD EPYC).", "Together these used 23 vCPU-hours.", "These runs were for 3 cuts of its faces together."]}}